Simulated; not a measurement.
{"formula": "Mn5SiB2", "space_group": "I4/mcm", "property": "a calculation that gave no result", "of": {"calculation": "the phonons' Boltzmann equation", "settings": {"functional": "r2SCAN", "temperature": 300, "grain": 100}}, "method": {"name": "the phonons' Boltzmann equation, for the crystal as relaxed in r²SCAN", "program": "dft"}, "notes": ["The remaining notes are on the crystal's structure and ground state.", "r²SCAN can give a metal moments that are too large, or that the real one lacks, and can choose the wrong order."], "structure": {"cell": {"a": 5.584, "c": 10.397}, "sites": [["Mn", "4c", 0, 0, 0], ["Mn", "16l", 0.1698, 0.6698, 0.1364], ["Si", "4a", 0, 0, 0.25], ["B", "8h", 0.3816, 0.8816, 0]], "relaxed_in": "r²SCAN", "starting_structure": "a calculated one from the Materials Project"}, "ground_state": {"method": "r²SCAN", "program": "dft", "energy_above_hull_meV_per_atom": 12, "magnetic_order": "ferromagnetic"}, "notes_on_the_results": {"notes": ["The conductivity isn't settled, since in 1 of the first 2 pairs of displaced supercells the electrons settled with other magnetic moments than the crystal's at rest. The supercells have other k-points and another smearing than the ground state, which can change a metal's moments too."]}, "run_times": {"this_calculation": ["Drawing of randomly displaced supercells: 2 s on 4 vCPUs (AMD EPYC).", "r²SCAN single point, with its SCF unconverged (80 atoms, 24 k-points, spin-polarised): 33 min on 16 vCPUs (AMD EPYC).", "r²SCAN single point, 2 runs (spin-polarised): 11 min (48 atoms, 32 k-points) and 20 min (80 atoms, 24 k-points) on 32 vCPUs.", "r²SCAN single point, 2 runs (spin-polarised): 3.8 min (48 atoms, 32 k-points) and 14 min (80 atoms, 24 k-points) on 16 vCPUs (AMD EPYC).", "Together these used 30 vCPU-hours."]}}